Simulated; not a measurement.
{"material": "amorphous SiO₂/largely crystalline HfO₂ with an oxide layer of 75% Ti and 25% Ge", "family": "dipole layers between amorphous silica and largely crystalline hafnia", "design": {"dopant": "Ti", "codopant": "Ge", "share": 25}, "added_cations_1e14_per_cm2": {"Ge": 1.81, "Ti": 5.44}, "method": "Learned potentials made this structure. NEP89 quenched the two films, and PET-MAD relaxed them, and then, with every mass set to 25 u, melted the middle of the stack at 5000 K, held it at 3200 K for 4.5 ps, cooled it to 1400 K in 9 ps and then to 100 K, and relaxed it. r²SCAN at 500 eV (PAW, Γ point, dipole correction) then relaxed it for up to 12 steps, towards 0.12 eV/Å. Atoms tagged 0 stayed where the potentials put them, and those tagged 2 moved as one body. The undoped stacks' and crystalline oxides' values were calculated beforehand in the DFT code, with the same PAW files. A threshold shift is the vacuum step of a blank, which is the same stack with a layer of HfO₂, less this stack's.", "check_against_measurements": "This method missed its check: for six elements, differences between mean shifts were 0.32 V off, where 0.25 was allowed and predicting no change gives 0.44. That supports a large change's direction, and not its size. The other quantities are unchecked. No measured shift was compared for Ge. Measured with Ti alone, in other stacks: about +0.25 V for 1 nm of its oxide (Maeng et al., Applied Physics Letters 96, 082905, 2010).", "limits": "There is no silicon channel, gate metal or fixed charge, and the layer was put at the interface by hand. The potentials have no explicit long-range electrostatics. PET-MAD's energies favour large dipoles more than r²SCAN's do, so it probably exaggerates differences between layers. The slab's free faces can set its gap. The melt's height is fixed by an assumed volume for each oxide, which the added thickness mostly repeats.", "note": "This is one small glass. Its step scatters from glass to glass by 0.6 to 1.2 V, depending on the layer, so only the mean of many is a prediction. A state's shares are as the DFT code divides it among the atoms, and another division would give other shares.", "zero_of_the_shifts": "The blank only adds HfO₂ to HfO₂, which should shift nothing, yet its vacuum step lies 0.26 ± 0.05 V from that of the stack with no layer, for an unknown cause. So the zero of these shifts is unsure by about that much, and those from the blank were mostly more negative than the measured ones. This layer's mean shift is negative from the blank and positive from the stack with no layer, so the calculation doesn't show which way it moves a threshold.", "threshold_shift_of_all_cells_V": {"mean": -0.078, "standard_error": 0.054, "cells": 124, "mean_from_the_stack_with_no_layer": 0.187}, "r2SCAN": {"vacuum_step_hafnia_less_silica_eV": -1.439, "slab_gap_eV": 3.137, "highest_filled_state_shares": {"Si": 0.0, "O": 0.95, "Hf": 0.05, "Ti": 0.0, "Ge": 0.0}, "lowest_empty_state_shares": {"Si": 0.01, "O": 0.21, "Hf": 0.02, "Ti": 0.75, "Ge": 0.01}, "threshold_shift_V": -0.161, "largest_force_left_eV_per_angstrom": 0.094, "dopants": {"Ge": {"effective_coordination_number": 3.92, "oxygen_bond_angstrom": 1.765, "share_of_its_oxygens_on_Si": 0.12, "share_of_its_oxygens_on_Hf": 0.5}, "Ti": {"effective_coordination_number": 4.15, "oxygen_bond_angstrom": 1.852, "share_of_its_oxygens_on_Si": 0.32, "share_of_its_oxygens_on_Hf": 0.56}}, "Si_O_Si_bridges": 43, "oxygens_on_one_Si": 10, "O_O_bonds": 0}, "structure_from_the_learned_potentials": {"cell_angstrom": [10.5, 10.5, 29.0], "elements": "Si Si Si Si O Si O O O O O O O O Si O Si O O O O Si Si O Si O Si Si O Si O Si O O Si O O Si Si O Si O O O Si O Si O O O O O O O O Si O O O Si O O O O O O Si O O O Si O O O O Hf Hf Hf O O Hf O Hf O Hf O O Hf O O Hf Hf O O Hf Hf O O Hf Hf O O O O Hf O O Hf O Hf O O Hf O O O O O O O Hf O O O O Hf Hf O O O O O Hf Hf O O O O O O O O Hf Hf Ti O O Ti O Ge O O Ti O O Ti O Ti O O Ti O O Ge O O O O", "tags": "101101010100101010011001100100000010100100011100110111110010110101011110122222222111122111122121111111221112212121212212111211212211122212122222111111111111111111111111", "positions_angstrom": [[5.618, 9.605, 12.853], [0.029, 0.477, 6.262], [3.064, 10.191, 11.631], [1.358, 1.192, 9.929], [0.359, 4.674, 5.622], [6.899, 3.586, 11.235], [9.82, 3.483, 7.644], [5.912, 0.018, 18.074], [0.684, 6.24, 7.832], [7.755, 6.723, 14.142], [0.181, 1.954, 5.61], [3.672, 9.9, 7.914], [0.09, 7.542, 10.043], [10.15, 7.222, 5.633], [4.449, 3.896, 9.603], [7.643, 7.976, 5.711], [10.318, 6.159, 9.177], [6.54, 6.491, 7.509], [8.519, 3.264, 5.342], [4.049, 9.874, 10.409], [2.028, 6.623, 11.646], [5.299, 6.483, 8.521], [2.772, 0.63, 7.312], [2.019, 0.828, 15.339], [8.028, 9.529, 11.294], [7.267, 3.893, 7.564], [9.726, 9.904, 8.782], [0.255, 4.956, 13.431], [4.418, 3.445, 8.013], [9.18, 8.419, 6.138], [9.658, 9.838, 5.462], [4.358, 3.107, 6.442], [4.987, 6.878, 5.43], [2.139, 1.494, 8.54], [1.37, 3.896, 10.762], [1.559, 10.446, 6.47], [5.582, 8.022, 13.134], [0.732, 6.16, 6.202], [6.57, 6.749, 5.921], [5.206, 7.991, 9.095], [3.713, 6.039, 6.093], [9.44, 8.628, 7.757], [3.912, 6.239, 7.697], [5.48, 3.06, 10.545], [3.885, 8.908, 9.155], [10.03, 6.256, 12.809], [8.556, 4.02, 8.519], [9.779, 0.637, 7.706], [1.861, 9.089, 11.687], [4.324, 7.869, 19.841], [2.232, 6.563, 5.7], [0.581, 2.548, 10.284], [5.199, 5.361, 9.656], [8.383, 8.048, 11.876], [8.039, 3.502, 10.004], [8.949, 7.402, 13.263], [7.074, 5.351, 5.271], [8.817, 5.601, 8.842], [7.361, 2.553, 12.409], [9.993, 3.36, 6.033], [0.53, 5.041, 10.061], [2.315, 1.061, 11.246], [3.708, 4.437, 5.745], [0.524, 10.294, 9.704], [3.584, 1.677, 6.354], [1.071, 4.052, 12.371], [7.146, 3.866, 5.939], [2.941, 3.898, 10.275], [2.562, 7.998, 9.394], [8.459, 9.783, 9.765], [1.58, 7.839, 10.671], [5.812, 2.971, 5.709], [8.281, 2.966, 16.619], [0.704, 6.529, 23.676], [7.707, 6.528, 23.669], [4.207, 10.41, 22.199], [5.956, 2.574, 23.299], [7.706, 10.411, 22.2], [5.956, 4.045, 21.907], [9.458, 6.573, 21.714], [9.455, 2.574, 23.306], [2.376, 0.443, 18.017], [2.526, 1.679, 19.702], [6.044, 5.428, 17.89], [9.49, 6.19, 19.586], [5.957, 6.572, 21.714], [9.457, 4.045, 21.915], [0.563, 9.543, 18.443], [0.718, 9.331, 16.36], [1.468, 5.557, 14.461], [4.187, 9.327, 18.348], [7.707, 5.159, 22.196], [7.702, 3.722, 23.727], [9.535, 4.172, 18.841], [0.707, 5.161, 22.202], [4.275, 4.067, 18.228], [7.459, 10.378, 20.021], [7.743, 2.476, 19.634], [7.558, 3.96, 18.24], [2.521, 6.71, 19.593], [4.246, 2.72, 19.827], [0.045, 1.484, 17.816], [2.453, 1.325, 21.717], [2.455, 9.298, 21.915], [9.266, 9.691, 15.706], [0.843, 5.645, 20.148], [3.687, 4.13, 16.058], [0.704, 10.412, 22.202], [5.958, 1.322, 21.716], [9.828, 2.172, 19.664], [2.452, 6.576, 21.718], [0.633, 0.236, 20.077], [4.206, 5.16, 22.198], [2.279, 8.502, 18.745], [4.208, 6.526, 23.672], [5.689, 5.906, 15.133], [9.455, 9.296, 21.91], [4.207, 3.719, 23.725], [4.2, 5.358, 19.902], [5.957, 9.294, 21.91], [5.957, 1.422, 19.554], [7.802, 7.722, 19.365], [1.001, 2.88, 20.2], [0.706, 1.279, 23.677], [2.558, 2.949, 17.928], [5.976, 6.729, 19.552], [2.456, 2.573, 23.302], [5.85, 7.98, 17.848], [7.705, 8.97, 23.727], [0.703, 8.971, 23.728], [9.073, 9.93, 17.843], [0.671, 3.678, 16.312], [6.96, 6.77, 16.293], [2.455, 7.824, 23.303], [4.207, 8.968, 23.726], [0.706, 3.722, 23.729], [7.56, 5.302, 20.04], [7.706, 1.279, 23.676], [3.721, 9.212, 16.415], [4.205, 1.277, 23.671], [2.456, 4.046, 21.913], [9.456, 1.325, 21.72], [5.956, 7.822, 23.299], [9.455, 7.823, 23.3], [2.182, 4.862, 16.233], [2.366, 8.336, 14.281], [6.633, 5.001, 12.054], [7.43, 9.34, 18.445], [7.682, 8.633, 16.257], [2.312, 9.577, 15.516], [6.478, 0.02, 13.893], [9.615, 4.17, 14.27], [2.589, 6.776, 13.363], [4.079, 10.209, 12.887], [4.063, 5.898, 13.207], [1.541, 1.785, 16.871], [6.436, 9.788, 11.441], [7.87, 1.106, 13.402], [4.154, 0.165, 20.021], [10.396, 7.679, 18.724], [5.943, 6.208, 13.348], [5.843, 2.841, 17.971], [8.948, 0.932, 14.855], [9.431, 4.061, 16.008], [8.796, 0.128, 12.213], [8.582, 5.54, 16.747], [2.636, 5.74, 17.774], [9.66, 8.511, 14.176]]}, "structure_after_r2SCAN": {"cell_angstrom": [10.5, 10.5, 29.0], "elements": "Si Si Si Si O Si O O O O O O O O Si O Si O O O O Si Si O Si O Si Si O Si O Si O O Si O O Si Si O Si O O O Si O Si O O O O O O O O Si O O O Si O O O O O O Si O O O Si O O O O Hf Hf Hf O O Hf O Hf O Hf O O Hf O O Hf Hf O O Hf Hf O O Hf Hf O O O O Hf O O Hf O Hf O O Hf O O O O O O O Hf O O O O Hf Hf O O O O O Hf Hf O O O O O O O O Hf Hf Ti O O Ti O Ge O O Ti O O Ti O Ti O O Ti O O Ge O O O O", "tags": "101101010100101010011001100100000010100100011100110111110010110101011110122222222111122111122121111111221112212121212212111211212211122212122222111111111111111111111111", "positions_angstrom": [[5.696, 9.396, 12.87], [0.029, 0.477, 6.262], [3.116, 10.095, 11.643], [1.396, 1.124, 9.941], [0.359, 4.674, 5.622], [7.014, 3.421, 11.224], [9.82, 3.483, 7.644], [6.383, -0.6, 17.916], [0.684, 6.24, 7.832], [8.015, 6.492, 14.098], [0.181, 1.954, 5.61], [3.672, 9.9, 7.914], [0.159, 7.444, 10.091], [10.15, 7.222, 5.633], [4.523, 3.865, 9.596], [7.643, 7.976, 5.711], [10.346, 6.098, 9.187], [6.54, 6.491, 7.509], [8.519, 3.264, 5.342], [4.097, 9.848, 10.403], [2.281, 6.505, 11.486], [5.299, 6.483, 8.521], [2.772, 0.63, 7.312], [2.459, 0.409, 15.186], [8.092, 9.337, 11.294], [7.267, 3.893, 7.564], [9.726, 9.904, 8.782], [0.503, 4.796, 13.416], [4.418, 3.445, 8.013], [9.18, 8.419, 6.138], [9.658, 9.838, 5.462], [4.358, 3.107, 6.442], [4.987, 6.878, 5.43], [2.139, 1.494, 8.54], [1.446, 3.809, 10.696], [1.559, 10.446, 6.47], [5.673, 7.813, 13.201], [0.732, 6.16, 6.202], [6.57, 6.749, 5.921], [5.228, 7.99, 9.087], [3.713, 6.039, 6.093], [9.44, 8.628, 7.757], [3.912, 6.239, 7.697], [5.566, 3.012, 10.513], [3.912, 8.906, 9.136], [10.258, 6.062, 12.754], [8.556, 4.02, 8.519], [9.779, 0.637, 7.706], [1.913, 8.993, 11.669], [4.786, 7.234, 19.683], [2.232, 6.563, 5.7], [0.611, 2.466, 10.303], [5.227, 5.353, 9.657], [8.5, 7.845, 11.829], [8.125, 3.406, 9.981], [9.161, 7.2, 13.175], [7.074, 5.351, 5.271], [8.817, 5.601, 8.842], [7.448, 2.34, 12.368], [9.993, 3.36, 6.033], [0.566, 4.941, 10.019], [2.348, 0.963, 11.265], [3.708, 4.437, 5.745], [0.542, 10.248, 9.69], [3.584, 1.677, 6.354], [1.289, 3.934, 12.314], [7.146, 3.866, 5.939], [3.009, 3.816, 10.23], [2.581, 8.007, 9.333], [8.484, 9.717, 9.782], [1.67, 7.756, 10.639], [5.812, 2.971, 5.709], [8.669, 2.646, 16.394], [1.176, 5.841, 23.502], [8.18, 5.841, 23.495], [4.679, 9.722, 22.025], [6.428, 1.886, 23.125], [8.179, 9.724, 22.026], [6.429, 3.357, 21.732], [9.931, 5.886, 21.54], [9.928, 1.886, 23.132], [2.791, -0.121, 17.834], [2.986, 1.042, 19.552], [6.469, 4.808, 17.738], [9.961, 5.546, 19.344], [6.43, 5.885, 21.54], [9.93, 3.357, 21.741], [1.059, 8.922, 18.263], [1.12, 8.872, 16.18], [1.779, 5.346, 14.379], [4.653, 8.7, 18.169], [8.179, 4.472, 22.022], [8.175, 3.034, 23.552], [9.99, 3.51, 18.617], [1.179, 4.474, 22.028], [4.71, 3.441, 18.08], [7.912, 9.743, 19.886], [8.191, 1.832, 19.481], [7.957, 3.338, 18.129], [2.978, 6.088, 19.434], [4.725, 2.086, 19.693], [0.467, 0.984, 17.578], [2.926, 0.637, 21.543], [2.928, 8.61, 21.741], [9.638, 9.381, 15.652], [1.302, 5.0, 19.949], [4.039, 3.452, 15.87], [1.177, 9.724, 22.028], [6.431, 0.634, 21.542], [10.279, 1.501, 19.495], [2.925, 5.888, 21.544], [1.101, -0.398, 19.891], [4.679, 4.473, 22.024], [2.764, 7.881, 18.56], [4.68, 5.839, 23.498], [5.973, 5.579, 15.095], [9.928, 8.608, 21.736], [4.68, 3.032, 23.551], [4.642, 4.718, 19.75], [6.43, 8.606, 21.736], [6.403, 0.787, 19.399], [8.247, 7.081, 19.165], [1.427, 2.208, 20.068], [1.178, 0.592, 23.503], [2.994, 2.37, 17.891], [6.428, 6.091, 19.4], [2.929, 1.886, 23.128], [6.271, 7.369, 17.683], [8.177, 8.283, 23.553], [1.176, 8.284, 23.553], [9.562, 9.42, 17.809], [1.181, 3.318, 16.217], [7.395, 6.322, 16.197], [2.928, 7.136, 23.129], [4.679, 8.281, 23.552], [1.179, 3.034, 23.555], [8.033, 4.663, 19.866], [8.179, 0.591, 23.502], [4.122, 8.673, 16.234], [4.678, 0.59, 23.497], [2.929, 3.359, 21.739], [9.928, 0.637, 21.546], [6.429, 7.135, 23.125], [9.928, 7.135, 23.126], [2.697, 4.462, 15.981], [2.698, 8.018, 14.067], [6.854, 4.85, 12.028], [7.908, 8.738, 18.307], [8.133, 8.202, 16.234], [2.724, 9.171, 15.373], [6.566, -0.164, 13.882], [9.952, 3.995, 14.323], [2.891, 6.474, 13.186], [4.166, 10.025, 12.876], [4.327, 5.504, 13.116], [1.993, 1.334, 16.733], [6.493, 9.525, 11.448], [7.98, 0.911, 13.448], [4.611, -0.485, 19.838], [10.89, 7.076, 18.583], [6.146, 5.993, 13.334], [6.277, 2.204, 17.809], [9.126, 0.575, 14.831], [9.933, 3.754, 16.067], [8.843, -0.08, 12.238], [9.115, 5.221, 16.831], [3.181, 5.177, 17.587], [9.911, 8.316, 14.04]]}, "run_times": ["melt and quench of 2 cells with the learned potential PET-MAD, 64 runs (168 atoms): 2,078 to 5,121 s each on 4 vCPUs (AMD EPYC, Intel Xeon).", "r²SCAN relaxation, 128 runs (168 atoms): 101 to 669 s each on 16 vCPUs (AMD EPYC, Intel Xeon).", "HSE06 single point, 4 runs (168 atoms): 376 to 597 s each on 16 vCPUs (AMD EPYC)."]}